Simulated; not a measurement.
{"fragment": "CoCp(CO)2", "formula": "CoC7H5O2", "covered_by": "H*, 24 in the cell, or 15.4 a nm²", "abbreviations": {"Cp": "cyclopentadienyl, C5H5"}, "face": "CoSi(100)", "about": "Part of a network of reactions for the thermal atomic layer deposition of CoSi on itself. The slab was cut from the crystal at rev-vdW-DF2's lattice (a = 4.419 Å), and is 7.5 Å thick, with its lowest 50% of atoms held and Co and Si outermost. In rev-vdW-DF2 it had the lowest surface energy, by only 1 to 3%, of 29 endings of 6 low-index faces that aren't polar, each in its smallest cell, at chemical potentials midway between those of the film's equilibria with its two neighbouring solids. In rev-vdW-DF2's tests of this slab with Cl, CO and an adatom, a finer k-mesh than the energies' moved an energy of adsorption by up to 0.008 eV (0.5%), a wider cell (where the site was the same) by 0.005 eV (0.3%), and more held layers by 0.01 eV (0.7%), where the percentages are of those energies' mean size. The clean slab has no moment in rev-vdW-DF2, but r²SCAN+rVV10 has a magnetic state that is 20 meV an atom lower, which isn't used.", "method": "Plane-wave PAW DFT in our DFT code. rev-vdW-DF2 made the structures and vibrations, from starts that learned potentials proposed, and r²SCAN+rVV10, optB88-vdW and RPBE are single points on those structures. optB88-vdW is close kin to rev-vdW-DF2, so their agreement shows little. RPBE has no dispersion, so it binds large fragments too weakly, to the slab and to each other. A star marks what is adsorbed. Energies are electronic, with no zero-point energy unless they say so. PET-MAD ran with D3 dispersion. The slab is Co64Si64, with its lowest 64 atoms held, in a cell of 1.56 nm² by 27.5 Å, with a dipole correction. Its k-mesh is 2×2 shifted for structures and 2×2 shifted for energies, which are extrapolated from a Gaussian smearing of 0.2 eV. Each energy had a search for lower electronic states. rev-vdW-DF2's also tested for a magnet, and the other methods have spin only where it found one. In a bond or a structure the slab's atoms are marked (s) and the layer's (l), and z is from the slab's highest atom under the layer alone. Atoms count as bonded within 1.22 times the sum of their covalent radii plus 0.1 Å, and hollows of different stacking aren't told apart. Wavenumbers are with the slab held still, so by the reduced mass the stretch of a bond to one of its atoms is too low, by up to about half where that atom is much the lighter. The layer is held still too, so the stretch of a heavy atom's bond to one of its light atoms can be several times too low. The layer's copies are spectators, and whatever the equation names is added to them. Every structure has that same count, which stay whole on the slab but are arranged anew, and its energy is taken against the layer alone, as its own search arranged it, which needn't be the lowest way. What is added can squeeze the spectators into the rest of a small cell, which can cost more than on a wide face at this coverage. Only a metal atom that is added, bare or in a complex, may bond to spectators, and not if one of its ligands is their like. Any other bond to one counts as another species, and so as another step. Whether such a layer would form, or last at a process's temperature, isn't tested here.", "the_layer_alone_in_rev-vdW-DF2": {"copies_by_their_bonds": {"H to 1 Co and 1 Si": 24}}, "known_errors": ["Against 9 binding energies of H, O and small molecules on Ru, Rh and Ir, derived from measurements, the mean absolute error was 0.33 eV (29% of the mean size) in rev-vdW-DF2, 0.49 (43%) in r²SCAN+rVV10, 0.33 (29%) in optB88-vdW and 0.29 (25%) in RPBE. In rev-vdW-DF2, all of them were too strong. RPBE's error is mostly that of NH₃ and two alkanes, which it binds too weakly or not at all. In rev-vdW-DF2, 7 differences between them of over 0.2 eV (0.61 on average) were 25% off, and 100% had the right sign. So rev-vdW-DF2 missed our pass mark (0.2 eV and 25%, with differences under 50% off and 85% right in sign). Trends between faces are barely tested. No measured case had a halogen, a precursor or a large ligand, or was on Mo or a compound.", "In all 26 whole reactions that were checked against tabulated enthalpies (of metal halides, carbonyls and RuO₄), all four methods put the way from the gaseous precursor to the film too far uphill, by a mean 1.6 to 1.9 eV a molecule (47% to 57% of the mean size). Their spread doesn't show this error, and how it's shared among the steps is unknown.", "That check is of clean faces. Among spectators only two values were checked, water's binding among O on Ru and CO's barrier to burning among O on Rh (with 0.44 of a layer, against the measured 0.5), and the mean absolute error was 0.18 eV (20% of the mean size) in rev-vdW-DF2, 0.33 (37%) in r²SCAN+rVV10, 0.18 (21%) in optB88-vdW and 0.27 (30%) in RPBE. These are too few for a pass.", "A lower arrangement may exist. A fragment that is no step's reactant has seldom had such a start.", "Of 161 random states and tops on covered faces, a search twice as long from another seed found one lower by over 0.1 eV for 29 (18%), by 1.12 eV at most, and only a higher one for 25. It found one for 1 of the 2 that had none.", "In 14 random cases with no spin in the narrower cells, VASP's r²SCAN+rVV10 gave the saddles' heights over their two ends within 0.008 eV of this program's on average (1.0% of their mean size), and 0.04 eV at worst."], "search": "The learned potential PET-MAD relaxed 56 starts, and then 32 changes to the lowest. The starts brought the free molecule down onto the layer or into a hole in it, or took its poses from the clean face, so a lower form may lie behind a barrier. Some were set aside, as two spectators came within bonding distance (14 starts); it broke up (1 start). Another learned potential relaxed the lowest again. DFT relaxed 5 of the proposed structures.", "reaction": "CoCp(CO)2(g) → CoCp(CO)2*", "its_energy_eV": {"covered": {"rev-vdW-DF2": -1.46, "r²SCAN+rVV10": -1.68, "optB88-vdW": -1.49, "RPBE": 0.27, "range": "1.95 eV, 159% of their mean size (0.22 eV without RPBE)", "signs": "differ, but only by RPBE's"}, "clean": {"rev-vdW-DF2": -2.22, "r²SCAN+rVV10": -2.5, "optB88-vdW": -2.27, "RPBE": -0.79}}, "rise_from_the_clean_face_eV": {"rev-vdW-DF2": 0.76, "r²SCAN+rVV10": 0.82, "optB88-vdW": 0.78, "RPBE": 1.06, "range": "0.30 eV, 35% of their mean size (0.06 eV without RPBE)", "signs": "agree"}, "entrance": "PET-MAD pressed the molecule through the layer onto the slab and lifted it off in several ways, and DFT relaxed only the highest point of the lowest one or two, with the height of its centre held and springs that keep its bonds from stretching far, which can raise it. A point whose layer then moved by over 0.8 Å is passed over, so the easiest way in may be lower. It lay 3.7 Å from the slab, and at -0.32 eV against the free molecule in rev-vdW-DF2. So no clear barrier over the gas was seen, but the potential may hide one further in.", "in_rev-vdW-DF2": {"bonded": "Co to 1 Co and 1 Si; C to 1 Co", "bonded_on_the_clean_face": "Co to 1 Co and 1 Si; C to 1 Co", "bonds_to_the_slab_Å": {"Co1–Si(s)": [2.44], "Co1–Co(s)": [2.64], "C14–Co(s)": [1.81]}, "own_bonds_Å": {"Co1–C2": 2.11, "Co1–C4": 2.12, "C2–C4": 1.43, "Co1–C6": 2.08, "C4–C6": 1.42, "Co1–C8": 2.11, "C6–C8": 1.45, "Co1–C10": 2.15, "C2–C10": 1.43, "C8–C10": 1.41, "Co1–C12": 1.73, "C12–O13": 1.16, "Co1–C14": 2.03, "C14–O15": 1.19}, "bader_charge_e": -0.14, "bader_charges_e": {"Co1": 0.52, "C2": -0.13, "C4": -0.09, "C6": -0.09, "C8": -0.09, "C10": -0.07, "C12": 0.94, "O13": -1.12, "C14": 0.72, "O15": -1.13}, "work_function_eV": {"the_layer_alone": 4.58, "with_it": 4.1}, "wavenumbers_cm-1": "46 65 69 77 106 120 129 158 164 248 321 337 369 390 449 480 516 548 560 569 579 815 817 823 824 864 911 915 980 1011 1042 1048 1115 1244 1340 1348 1400 1427 1782 1983 3094 3133 3141 3147 3156", "to_the_nearest_spectators_Å": ["H3–H(l) 2.12", "O15–H(l) 2.42", "C12–H(l) 2.42"], "structure_Å": "Co1 0.00 0.00 2.35; C2 -1.95 -0.69 2.75; H3 -2.76 -0.74 2.02; C4 -1.02 -1.74 3.01; H5 -0.99 -2.72 2.53; C6 -0.12 -1.27 4.00; H7 0.74 -1.81 4.40; C8 -0.53 0.07 4.39; H9 -0.03 0.70 5.12; C10 -1.68 0.40 3.63; H11 -2.21 1.35 3.65; C12 1.68 0.30 2.65; O13 2.75 0.50 3.03; C14 -0.21 1.92 1.73; O15 -0.14 2.85 2.46; Si(s) 0.58 -0.93 0.18; Co(s) -0.45 1.24 0.07; H(l) -4.51 -1.54 1.14; H(l) -0.69 4.24 0.55; H(l) 2.51 1.11 0.53"}, "run_times": ["a search for a fragment's layers with the learned potential PET-MAD (165 atoms): 6,448 s on 16 vCPUs (Intel Xeon).", "anneals by molecular dynamics, and relaxations with a learned potential, and not DFT (152 atoms): 93 s on one shared H100.", "relaxations with a learned potential, and not DFT, 2 runs (152 to 167 atoms): 2 s each on one shared H100.", "rev-vdW-DF2 relaxation of a slab in our DFT code, 9 runs (152 to 167 atoms): 98 to 1,278 s each on 16 vCPUs (AMD EPYC, Intel Xeon).", "rev-vdW-DF2 single point on a slab in our DFT code, with a search for lower electronic states, 5 runs (152 to 167 atoms): 54 to 1,946 s each on 16 vCPUs (AMD EPYC, Intel Xeon).", "a search for a fragment's poses with the learned potential PET-MAD (143 atoms): 3,022 s on 16 vCPUs (AMD EPYC).", "a search for a fragment's poses among spectators with the learned potential PET-MAD (167 atoms): 2,126 s on 16 vCPUs (Intel Xeon).", "r²SCAN+rVV10 single point on a slab in our DFT code, with a search for lower electronic states, 3 runs (152 to 167 atoms): 301 to 941 s each on 16 vCPUs (AMD EPYC, Intel Xeon).", "optB88-vdW single point on a slab in our DFT code, with a search for lower electronic states, 3 runs (152 to 167 atoms): 131 to 184 s each on 16 vCPUs (Intel Xeon).", "RPBE single point on a slab in our DFT code, with a search for lower electronic states, 3 runs (152 to 167 atoms): 127 to 170 s each on 16 vCPUs (Intel Xeon).", "rev-vdW-DF2 force constants of an adsorbate by finite differences in our DFT code, 3 runs (167 atoms): 837 to 1,909 s each on 16 vCPUs (AMD EPYC, Intel Xeon).", "rev-vdW-DF2 relaxation with a molecule's height held in our DFT code, with the learned potential PET-MAD choosing the steps, 2 runs (167 atoms): 617 to 1,629 s each on 16 vCPUs (Intel Xeon)."]}